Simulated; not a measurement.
{"formula": "Y6TeO12", "space_group": "R-3", "property": "point defect", "of": {"defect": "Te on Y's site"}, "method": {"name": "HSE06 supercell at one k-point, with the atoms held where r²SCAN left them after a search in PBEsol, and corrected for its size", "program": "VASP 6.6.1, with our DFT code for the band gap and the permittivities, and pydefect 0.10.1 for the correction", "known_error": "This sort of defect wasn't checked systematically, but donors' levels deeper than 0.1 eV were 0.3 eV from measured ones on average, and anion vacancies' 0.5 eV."}, "notes": ["Charges from +3 to +1 were calculated, in a supercell of 76 atoms whose images lie 9.8 Å apart. There, at one mean-value k-point, away from Γ, VASP relaxed eleven defect structures with PBEsol, and then, with r²SCAN, the best at each charge that the defect held. A relaxation stops, often at its first step in the second functional, once it is predicted to gain under 4 meV more in the first or 8 meV in the second, and that gain is counted. One that runs out of steps may have up to 50 meV left. The size correction (after Kumagai and Oba) uses a static permittivity of 13.5 to 14.3 by axis.", "VASP then ran HSE06 on three of the defect's structures and on the perfect cell, with the atoms held. Those are the states that were stable in r²SCAN or might become so, and the hybrid hasn't tested any other charge. The valence-band top is the perfect cell's highest level, moved by r²SCAN's step from its k-point to the true top, and the gap of 4.7 eV is HSE06's by our DFT code. These values leave out spin–orbit coupling, which hardly changes the ground state's gap.", "Only the nearest neighbours are listed, so longer bonds may be left out.", "The remaining notes are on the crystal's structure and ground state.", "The gap in r²SCAN is typically 20 to 30% too narrow, by our tests."], "caution": "Some of these results are doubtful; see the notes after them.", "structure": {"cell": {"a": 9.784, "c": 9.333}, "sites": [["Y", "18f", 0.0415, 0.2532, 0.6441], ["Te", "3a", 0, 0, 0], ["O", "18f", 0.0318, 0.2241, 0.4011], ["O", "18f", 0.0408, 0.185, 0.8888]], "relaxed_in": "r²SCAN", "starting_structure": "a calculated one from the Materials Project"}, "values": {"host_band_gap_eV": 4.75, "stable_charges": [3, 1, 0], "further_charges_may_be_stable": true, "transition_levels": [{"charges": "+3/+1", "above_valence_band_eV": 1.38, "below_conduction_band_eV": 3.37}, {"charges": "+1/0", "above_valence_band_eV": null, "below_conduction_band_eV": null}]}, "ground_state": {"method": "r²SCAN", "program": "our DFT code", "energy_above_hull_meV_per_atom": 0, "magnetic_order": "none"}, "notes_on_the_results": {"notes": ["As the Fermi level rises through the gap, the defect's charge goes from +3 to +1, then 0. (+3/+1) lies 1.38 eV above the valence-band top and 3.37 eV below the conduction-band bottom. It takes more than one electron at once, but there the charge +2 lies 0.04 eV higher, so near that a negative U isn't shown. (+1/0) isn't settled: at a charge of 0, its electron might trap itself in so polar a crystal, and no distortion that would trap it was calculated. It isn't known whether the defect can turn negative.", "Counting from the valence-band top, the study from r²SCAN's energies, in the same gap, has (+3/+2) at 1.46 eV; (+2/+1) at 1.49 eV; (+1/0) not settled.", "At a charge of +3, it has 6 O at 1.90 to 2.19 Å, where Y had 7 O at 2.19 to 2.66 Å (of which 1 O is now 3.11 Å away). At a charge of +1, it has 5 O at 1.95 to 2.29 Å, where Y had 7 O at 2.19 to 2.66 Å (of which 2 O are now 2.76 to 2.96 Å away).", "HSE06 often makes so wide a gap too narrow, by a few tenths of an eV or, in the widest, by over 2 eV, so levels may lie further from one edge or both than is given, and one just inside the true gap may be missed."]}, "run_times": {"this_property": ["Our DFT code, r²SCAN single point (19 atoms, 54 k-points): 10 s on 4 vCPUs (AMD EPYC).", "Our DFT code, HSE06 single point with band energies (19 atoms, 3×3×3 k-mesh, bands at 1 k-point): 40 s on 16 vCPUs (AMD EPYC).", "Our DFT code, r²SCAN single point with band energies (19 atoms, 100 k-points, bands at 4 k-points): 16 s on 4 vCPUs (AMD EPYC).", "Our DFT code, r²SCAN DFPT Γ-point phonons, permittivity and Born charges with their ground state (19 atoms, 54 k-points, further k-points of its own for the field's response): 41 s on 16 vCPUs (AMD EPYC).", "pydefect, finite-size charge corrections, 17 runs: 2 to 4 s each on 4 vCPUs (AMD EPYC), summing to 51 s.", "Its runs, timed or not, include those on the perfect crystal, and the semilocal search for the defect's structures."]}}